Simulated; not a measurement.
{"formula": "Y6GaAs2Se3", "space_group": "C2/m", "property": "relaxed structure and formation energy", "method": {"name": "r²SCAN", "program": "dft", "known_error": "On compounds other than oxides and halides in our tests, it missed measured formation enthalpies by 0.06 eV per atom and volumes by 1.6% on average. Its competing phases and elements may have used any of our builds. Put on one zero, their energies agreed within 0.13 meV per atom in nine of ten, but about one magnetic run in fifty ended in another state."}, "notes": ["A learned potential took the relaxation's first steps, and DFT finished it. No distortion of lower symmetry was looked for, except any that an order of spins or orbitals brings, so the crystal may be unstable against one.", "The hull is built from a list of measured and predicted phases of these elements, in the same method. Most of those were relaxed by a learned potential and then loosely by DFT, which in a few left the potential's cell as it was.", "In our tests the cohesive energies of 22 transition metals missed by 0.4 eV per atom on average, and a compound carries its elements' errors in proportion.", "The states at the Fermi level are averaged over about 0.1 eV.", "A label such as Y1 counts that element's sites, in the structure's order.", "Our list of phases has no other structure of this formula, so none was compared."], "values": {"formation_energy_eV_per_atom": -1.788, "energy_above_hull_meV_per_atom": 16, "cohesive_energy_eV_per_atom": 5.2, "band_gap_eV": 0.0, "states_at_fermi_level_per_eV_per_atom": 0.26, "unenhanced_sommerfeld_coefficient_mJ_per_K2_per_mol_of_atoms": 0.62, "density_g_per_cm3": 5.55, "volume_Å3_per_atom": 24.66, "magnetic_order": "none", "dimensions_of_bonding": 3, "is_polar": false, "nearest_neighbours_Å": {"Y–Ga": 2.84, "Y–As": 2.85, "Y–Se": 2.94}, "neighbours": {"Y1": "1 Ga at 2.84 Å, 2 As at 2.88 Å and 3 Se (1 at 2.96 and 2 at 2.97 Å)", "Y2": "3 As at 2.85 Å and 3 Se (2 at 2.94 and 1 at 2.97 Å) [YAs₃Se₃ octahedron]", "Y3": "2 Ga at 2.87 Å, 1 As at 2.90 Å and 3 Se (2 at 2.94 and 1 at 2.99 Å)", "Ga": "6 Y (2 at 2.84 and 4 at 2.87 Å) [octahedron]", "As": "6 Y (3 at 2.85, 2 at 2.88 and 1 at 2.90 Å)", "Se1 and Se2": "6 Y at 2.94 to 2.99 Å"}, "shortest_distances_of_other_pairs_Å": {"Y–Y": 3.98}, "lowest_mixture_of_other_formulas": [{"formula": "Y3As2Se", "space_group": "Immm", "share_of_atoms": 0.5, "formation_energy_eV_per_atom": -1.952, "structure_is_from": "OQMD"}, {"formula": "Y5GaSe4", "space_group": "I4/m", "share_of_atoms": 0.278, "formation_energy_eV_per_atom": -1.832, "structure_is_from": "Alexandria"}, {"formula": "Y2GaSe", "space_group": "Cmcm", "share_of_atoms": 0.222, "formation_energy_eV_per_atom": -1.439, "structure_is_from": "Alexandria"}], "energy_above_that_mixture_meV_per_atom": 16}, "structure": {"cell": {"a": 18.013, "b": 4.067, "c": 8.312, "beta": 103.58}, "sites": [["Y", "4i", 0.1621, 0, 0.088], ["Y", "4i", 0.1697, 0, 0.576], ["Y", "4i", 0.4984, 0, 0.7554], ["Ga", "2a", 0, 0, 0], ["As", "4i", 0.3326, 0, 0.6648], ["Se", "2c", 0, 0, 0.5], ["Se", "4i", 0.3309, 0, 0.1682]], "relaxed_in": "r²SCAN", "before_relaxation": {"source": "a calculated one from the Alexandria database", "space_group": "C2/m", "cell": {"a": 18.041, "b": 4.077, "c": 8.337, "beta": 103.49}, "sites": [["Y", "4i", 0.1632, 0, 0.0878], ["Y", "4i", 0.1699, 0, 0.5765], ["Y", "4i", 0.4985, 0, 0.7539], ["Ga", "2a", 0, 0, 0], ["As", "4i", 0.333, 0, 0.6655], ["Se", "2c", 0, 0, 0.5], ["Se", "4i", 0.3313, 0, 0.1682]]}}, "notes_on_the_results": {"notes": ["Through its 2 As and 3 Se, Y1 shares edges with 8 Y, and corners with 9 Y (Y–As/Se–Y 86 to 179°). Through its 3 As and 3 Se, Y2 shares edges with 12 Y, and corners with 6 Y (Y–As/Se–Y 178 to 180°). Through its 1 As and 3 Se, Y3 shares edges with 5 Y, and corners with 10 Y (Y–As/Se–Y 86 to 180°). That count leaves out Ga.", "The formation energy is relative to hcp Y (ferromagnetic in r²SCAN, unlike the real metal; the moments lower that metal by about 40 meV per Y atom), α-Ga, black As (not its usual form) and trigonal Se.", "No lower state came from starting with parallel spins."]}, "run_times": {"relaxation_and_ground_state": ["The learned potential PET-MAD, first guess at the structure, which DFT may not use (12 atoms): 11 s on 4 vCPUs (Intel Xeon).", "r²SCAN single point, 2 runs (12 atoms): 17 s (135 k-points, light settings) and 20 s (36 k-points, spin-polarised) on 4 vCPUs (AMD EPYC).", "r²SCAN single point, 3 runs (12 atoms): from 11 s (135 k-points, spin-polarised, light settings) to 13 s (288 k-points) on 16 vCPUs (AMD EPYC), summing to 35 s.", "r²SCAN relaxation (12 atoms, 144 k-points, 5 steps): 16 s on 16 vCPUs (AMD EPYC).", "r²SCAN single point with band energies (12 atoms, 160 k-points, bands at 225 k-points): 17 s on 16 vCPUs (AMD EPYC).", "Together these used 21 vCPU-minutes."]}}